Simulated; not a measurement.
{"formula": "C9H17NO3", "space_group": "P-1", "property": "Bader charges", "method": {"name": "r²SCAN+rVV10, with Bader's analysis of the density", "program": "our DFT code", "known_error": "In our tests on over 100 crystals, our DFT code's and VASP's mean charges of an element differed by 0.01 e in the median, and by about 0.3 e at most, in perchlorates, where our DFT code's match a calculation with all the electrons."}, "notes": ["Sites are numbered by element in the order of the structure's list, and are given only where an element's atoms differ by 0.05 e or more.", "A Bader charge is not an oxidation state: in a salt it's usually smaller, and in an alloy it also counts how the atoms share the space.", "Our own script averages the atoms' charges, and gives any maximum of the density on a bond between two like atoms of a non-metal or metalloid to those atoms.", "The remaining notes are on the crystal's structure and ground state.", "In a crystal of molecules, the gap in r²SCAN+rVV10 was typically 35 to 45% narrower than by G₀W₀ in our tests."], "structure": {"cell": {"a": 6.19, "b": 8.719, "c": 9.526, "alpha": 66.33, "beta": 88.86, "gamma": 77.05}, "sites": [["C", "2i", 0.0151, 0.2429, 0.1734], ["C", "2i", 0.049, 0.0479, 0.2535], ["C", "2i", 0.2181, 0.6677, 0.9069], ["C", "2i", 0.2616, 0.6967, 0.0498], ["C", "2i", 0.2835, 0.9552, 0.328], ["C", "2i", 0.3002, 0.3069, 0.6212], ["C", "2i", 0.3043, 0.7698, 0.4403], ["C", "2i", 0.3769, 0.1613, 0.7759], ["C", "2i", 0.4554, 0.3083, 0.4941], ["H", "2i", -0.0238, 0.7055, 0.1473], ["H", "2i", 0.0069, -0.0047, 0.1736], ["H", "2i", 0.0664, 0.9797, 0.6555], ["H", "2i", 0.0834, 0.4165, 0.2382], ["H", "2i", 0.1366, 0.2744, 0.0864], ["H", "2i", 0.133, 0.3025, 0.5901], ["H", "2i", 0.1929, 0.7656, 0.5314], ["H", "2i", 0.2384, 0.8344, 0.0221], ["H", "2i", 0.2413, 0.529, 0.9395], ["H", "2i", 0.2518, 0.6996, 0.379], ["H", "2i", 0.2775, 0.4249, 0.6409], ["H", "2i", 0.3415, 0.7108, 0.8246], ["H", "2i", 0.3314, 0.0264, 0.39], ["H", "2i", 0.4077, 0.2344, 0.4355], ["H", "2i", 0.3871, 0.0442, 0.097], ["H", "2i", 0.4339, 0.6344, 0.0966], ["H", "2i", 0.4318, 0.4397, 0.4068], ["O", "2i", 0.0551, 0.3008, 0.2881], ["O", "2i", 0.1241, 0.6244, 0.1689], ["O", "2i", 0.2674, 0.1549, 0.89], ["N", "2i", 0.4384, 0.9586, 0.2081]], "relaxed_in": "r²SCAN+rVV10", "starting_structure": "a measured one from the Crystallography Open Database"}, "values": {"mean_charges_e": {"C": 0.32, "H": 0.12, "O": -1.22, "N": -1.32}, "charges_of_unlike_sites_e": {"C1": 0.55, "C2": 0.01, "C3": 0.01, "C4": 0.51, "C5": 0.37, "C6": -0.02, "C7": -0.01, "C8": 1.48, "C9": 0.02, "H1": 0.63, "H2": 0.03, "H3": 0.01, "H4": 0.62, "H5": 0.0, "H6": 0.06, "H7": 0.06, "H8": 0.02, "H9": 0.0, "H10": 0.02, "H11": 0.05, "H12": 0.01, "H13": 0.03, "H14": 0.02, "H15": 0.49, "H16": 0.02, "H17": 0.02, "O1": -1.19, "O2": -1.2, "O3": -1.28}, "mean_basin_volumes_Å3": {"C": 7.5, "H": 5.8, "O": 15.8, "N": 13.8}}, "ground_state": {"method": "r²SCAN+rVV10", "program": "our DFT code", "energy_above_hull_meV_per_atom": 104, "magnetic_order": "none"}, "run_times": {"this_property": ["Our DFT code, r²SCAN+rVV10 single point with Bader charges (60 atoms, 96 k-points): 32 s on 16 vCPUs (AMD EPYC)."]}}